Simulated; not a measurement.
{"formula": "B4C", "space_group": "Cm", "property": "a first look at the mean thermal expansion and, from orthorhombic up, each axis's", "method": {"name": "quasi-harmonic phonons in a learned potential, starting from the crystal as relaxed in r²SCAN", "program": "the learned potential PET-MAD", "settings": {"potential": "PET-MAD"}, "run_in": "PET-MAD", "by_quantity": ["bulk modulus: PET-MAD, Reuss's bound at 300 K, on a structure that the potential relaxed and DFT didn't", "Grüneisen parameter: PET-MAD, quasi-harmonic to first order, on a structure that the potential relaxed and DFT didn't, at 300 K", "heat capacity: PET-MAD, quasi-harmonic to first order, at constant pressure, on a structure that the potential relaxed and DFT didn't, at 300 K", "linear thermal expansion: PET-MAD, quasi-harmonic to first order, on a structure that the potential relaxed and DFT didn't, at 300 K; a mean over directions", "mean linear thermal expansion: PET-MAD, quasi-harmonic to first order, on a structure that the potential relaxed and DFT didn't; a mean over directions"], "in_general": "The potential, not DFT, relaxes the crystal, whose phonons are calculated with it pulled and pushed. Grüneisen's relation gives the expansion, at the volume of 0 K. A potential's phonons can change erratically with strain. Which axis expands most is often wrong. The potential gives the forces and stresses. Our own scripts relax the crystal and take its compliance and force constants by finite differences, phonopy interpolates those, and the scripts sum over the modes.", "caveats": ["This first-order formula was chosen here over the full quasi-harmonic one because it matched measured expansions better, and this crystal may have been among those compared.", "Real boron carbide has mostly B₁₁C icosahedra and C–B–C chains, and is rhombohedral because the C takes different places in different icosahedra. In this ordered monoclinic model it always takes the same."]}, "values": {"mean_linear_thermal_expansion_at_300_K_by_a_learned_potential_in_10⁻⁶/K": 1.8, "mean_linear_thermal_expansion_from_300_to_1000_K_by_a_learned_potential_in_10⁻⁶/K": 4.0, "mean_Grüneisen_parameter_at_300_K_by_a_learned_potential": 0.44, "thermal_pressure_coefficient_at_300_K_by_a_learned_potential_in_MPa/K": 1.16, "Reuss_bulk_modulus_at_300_K_by_a_learned_potential_in_GPa": "214.3 (and 219.8 at 0 K without vibrations)", "heat_capacity_at_constant_pressure_at_300_K_by_a_learned_potential_in_J/(K·mol_of_atoms)": 11.7, "thermal_expansion_along_a_at_300_K_by_a_learned_potential_in_10⁻⁶/K": null, "thermal_expansion_along_b_at_300_K_by_a_learned_potential_in_10⁻⁶/K": null, "thermal_expansion_along_c_at_300_K_by_a_learned_potential_in_10⁻⁶/K": null}, "structure": {"cell": {"a": 8.753, "b": 5.594, "c": 5.045, "beta": 118.8}, "sites": [["B", "2a", 0, 0, 0], ["B", "2a", 0.1852, 0, 0.6568], ["B", "2a", 0.3834, 0, 0.6312], ["B", "2a", 0.6939, 0, 0.8083], ["B", "4b", 0.0249, 0.1625, 0.324], ["B", "4b", 0.1327, 0.2568, 0.1185], ["B", "4b", 0.2509, 0.2543, 0.5141], ["B", "4b", 0.3566, 0.161, 0.304], ["C", "2a", 0.1965, 0, 0.9944], ["C", "2a", 0.5729, 0, 0.9232], ["C", "2a", 0.8177, 0, 0.701]], "relaxed_in": "r²SCAN", "starting_structure": "a calculated one from the Materials Project"}, "notes_on_the_results": {"notes": ["Thermal expansion, quasi-harmonic to first order, in the learned potential PET-MAD, which learned r²SCAN. The potential itself relaxed the crystal, to 7.23 Å³ per atom, and every value here is for that structure, which DFT didn't relax. The phonons are on a dense mesh, with the crystal pulled and pushed a little. This tool gives the axes only where the symmetry is clearly orthorhombic or higher. It leaves out electrons, spins, defects, melting and other changes of phase, and any anharmonicity beyond the modes' shift with strain.", "At 300 K the mean linear coefficient is 1.8 × 10⁻⁶/K. The mean coefficient is −0.1 at 100 K, 0.5 at 200 K, 2.9 at 400 K, 3.6 at 500 K, 4.5 at 700 K, 5.1 at 1000 K and 5.3 at 1300 K, and averages 4.0 from 300 to 1000 K. The modes and the stiffness are kept as at 0 K, so a real crystal's coefficient usually rises further when hot.", "At 300 K the coefficient is the mean Grüneisen parameter, 0.44, times the heat capacity, 2.66 J/(K cm³), over three times the bulk modulus, 214.5 GPa by Reuss's bound, all at the volume that zero-point motion gives at 0 K. The first two multiply to the thermal pressure coefficient, by which the pressure rises at fixed volume: 1.16 MPa/K.", "The lowest third of the modes, at 412 cm⁻¹ on average and with 82% of their kinetic energy on B, have a Grüneisen parameter of 0.02, and add 0.0 × 10⁻⁶/K to the mean coefficient. For the middle third (667 cm⁻¹, 84% on B) those are 0.77 and 1.0, and for the highest (980 cm⁻¹, 74% on B) 1.10 and 0.7.", "Modes with a negative Grüneisen parameter, which stiffen as the crystal swells, take 0.5 × 10⁻⁶/K from the mean coefficient, which is 22% of what the rest adds. They lie at 282 cm⁻¹ on average, with 88% of their kinetic energy on B.", "Zero-point motion changes the static crystal's volume by +1.05%, and warming to 300 K by a further +0.04%. That takes the bulk modulus from the static crystal's 219.8 GPa to 214.3. The heat capacity at 300 K is 11.7 J/(K·mol of atoms) at constant volume, and 11.7 at constant pressure."]}, "run_times": {"this_calculation": ["The learned potential PET-MAD, relaxation (15 atoms): 20 s on 4 vCPUs (AMD EPYC).", "The learned potential PET-MAD, relaxation, and quasi-harmonic phonons in supercells (15-atom unit cell): 2.7 min on 4 vCPUs (AMD EPYC).", "Together these used 12 vCPU-minutes."]}}